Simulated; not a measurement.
{"material": "amorphous Ge₁₇Te₈₃", "family": "infrared chalcogenide glasses", "design": {"base": "Te", "second": "Ge", "second_percent": 17, "third": null, "third_percent": 0, "fourth": null, "fourth_percent": 0}, "nominal_atomic_percent": {"Ge": 17.0, "Te": 83.0}, "method": "One cell of this glass, which learned potentials quenched from the melt and DFT then relaxed. One cell's values scatter about the glass's. The melts were cooled under a load, which was chosen to bring six trial glasses near their measured densities. So fast a quench leaves more disorder than a real glass has, and the composition may really crystallise or unmix. VASP then calculated the cells in r²SCAN+rVV10 at one k-point, without spin. A cell counts as relaxed if no force is over 0.15 eV/Å. A learned potential proposes how the ions follow a strain or a field, and directions in which it slides are pinned. That can leave one cell's modulus a fifth too high. The moduli are Voigt's averages, an upper bound. Neighbours are counted within 0.4 Å of the sum of their covalent radii but not across four-membered rings, and their means are over the atoms. The mean bond length averages each kind of bond's median. The formation energy is from the elements' crystals and molecules, whose runs had their own cutoff and k-meshes, with no correction. The electrons' responses are plain r²SCAN's. The spectrum is of independent electrons on a finer mesh, with the empty bands raised by HSE06's shift. Tauc's line is fitted where α is 100,000 to 400,000 per cm. The index is at 1550 nm, from that spectrum alone. The index leaves out the defects' absorption, below the Tauc gap or under 0.25 eV in r²SCAN. A nearly gapless cell's index can be a fifth from the others'.", "check_against_measurements": {"summary": "Against measurements on chalcogenide films and glasses, this method's mean error, and its root-mean-square error in a change, were: density 3% low and 4% (32 cases, and 1 with no value); Young's modulus 14% low and 20% (32 cases); index 7% high and 11% (18 cases); dielectric constant κ 4% high and 24% (8 cases, and 2 with no value); Tauc gap 22% low and 29% (27 cases). Over amorphous materials of all sorts, they were 1% high and 2% for 50 bond lengths, and 1% high and 13% for 53 coordination numbers. Between like materials the Tauc gap did no better than predicting no change. There were too few cases to judge dielectric constant κ. No formation energy or thermal conductivity was compared.", "properties": {"density": {"bar": "met", "least_change_taken_as_resolved": "10%"}, "Young's modulus": {"bar": "missed, with an error in a change of 20%, against a bar of 13% and 44% for predicting no change", "least_change_taken_as_resolved": "22%"}, "refractive index": {"bar": "missed, with an error in a change of 11%, against a bar of 3.5% and 22% for predicting no change", "least_change_taken_as_resolved": "13%"}, "mean bond length": {"bar": "missed, with an error in a change of 2.7% among films, against a bar of 2% and 22% for predicting no change", "least_change_taken_as_resolved": "4%"}, "mean coordination number": {"bar": "missed, with an error in a change of 13% (15% among films), against a bar of 10% and 69% for predicting no change", "least_change_taken_as_resolved": "17%"}}, "failed": {"Tauc gap, between like materials": "an error in a change of 29%, against a bar of 9% and 24% for predicting no change"}}, "atoms_in_the_cell": {"Ge": 17, "Te": 83}, "density_g_per_cm3": 5.483, "youngs_modulus_gpa": 18.765, "mean_coordination": 2.5, "mean_bond_length_angstrom": 2.748, "formation_energy_ev_per_atom": 0.101, "refractive_index": 4.767, "tauc_gap_ev": 0.515, "bulk_modulus_gpa": 14.36, "shear_modulus_gpa": 7.318, "hse06_gap_between_levels_at_gamma_ev": 0.511, "failures": ["It gave no response to a field. Its gap in r²SCAN is under 0.25 eV, which is too narrow for a finite field."], "structure_from_the_learned_potential": {"cubic_cell_side_angstrom": 15.071, "positions_angstrom": {"Ge": [[10.317, 14.064, 8.007], [0.854, 1.481, 10.656], [7.22, 14.204, 10.509], [5.166, 8.633, 14.634], [4.875, 12.13, 8.349], [0.049, 9.666, 10.909], [14.336, 8.369, 7.305], [0.979, 0.629, 1.639], [1.728, 6.804, 14.894], [6.857, 6.666, 12.725], [9.277, 9.211, 15.012], [6.74, 3.728, 7.201], [5.139, 5.205, 10.025], [6.263, 7.327, 1.431], [12.181, 12.641, 3.383], [12.552, 8.435, 11.053], [14.004, 8.646, 1.825]], "Te": [[2.651, 8.028, 2.094], [3.463, 7.572, 12.963], [1.655, 14.593, 12.236], [5.11, 9.166, 5.048], [11.219, 13.459, 10.381], [0.966, 11.169, 14.271], [1.366, 7.404, 6.044], [5.855, 4.222, 13.286], [3.255, 2.629, 5.02], [8.789, 9.006, 11.289], [3.242, 13.308, 3.193], [13.323, 1.09, 10.719], [11.181, 6.346, 12.265], [12.219, 8.44, 5.789], [6.416, 14.353, 2.895], [4.304, 13.724, 6.333], [14.737, 8.63, 14.287], [2.542, 4.236, 1.179], [9.182, 0.066, 2.849], [7.826, 14.855, 8.043], [10.644, 0.86, 13.509], [10.733, 11.699, 6.953], [0.51, 10.36, 3.084], [12.041, 4.475, 5.098], [8.135, 5.92, 3.943], [2.487, 10.077, 5.796], [2.398, 10.987, 11.367], [4.745, 6.434, 5.156], [14.9, 4.921, 13.112], [2.678, 1.633, 13.772], [13.53, 14.603, 0.437], [10.741, 5.622, 2.936], [6.703, 1.153, 12.138], [6.434, 12.457, 4.997], [1.395, 1.17, 8.134], [14.399, 6.178, 2.336], [7.791, 5.417, 10.487], [13.887, 12.016, 12.457], [6.298, 9.216, 9.872], [13.78, 11.356, 4.988], [8.87, 12.494, 11.551], [8.487, 6.599, 15.026], [11.716, 10.377, 12.959], [11.768, 0.709, 6.659], [0.69, 14.357, 3.905], [4.7, 13.566, 10.46], [6.956, 10.287, 13.62], [2.737, 13.888, 0.361], [9.365, 1.741, 5.54], [11.017, 6.193, 7.041], [15.066, 4.684, 6.679], [12.784, 6.101, 14.745], [6.236, 6.294, 7.601], [9.577, 2.469, 11.547], [8.331, 2.403, 1.487], [11.468, 9.231, 2.079], [5.118, 12.775, 14.249], [1.266, 7.226, 10.35], [14.6, 10.663, 8.48], [2.5, 3.803, 7.988], [11.938, 3.963, 10.867], [5.344, 4.733, 0.877], [3.505, 1.804, 2.368], [14.706, 2.951, 1.821], [7.27, 11.135, 8.076], [13.944, 6.532, 9.172], [8.411, 8.65, 4.43], [6.334, 2.831, 4.844], [0.319, 2.508, 4.874], [9.821, 12.323, 4.434], [7.685, 9.95, 2.035], [14.061, 14.203, 8.842], [10.831, 2.84, 0.356], [5.221, 2.631, 9.034], [10.642, 8.825, 9.191], [6.829, 14.881, 14.67], [13.949, 2.456, 14.121], [2.198, 3.522, 11.687], [12.146, 11.727, 0.972], [12.722, 0.127, 3.074], [9.213, 3.408, 7.881], [3.728, 10.319, 0.995], [3.329, 10.032, 8.806]]}}, "structure_relaxed_by_dft": {"cubic_cell_side_angstrom": 15.3, "positions_angstrom": {"Ge": [[10.422, 14.277, 8.074], [0.873, 1.382, 10.82], [7.311, 14.531, 10.525], [5.097, 8.664, 14.856], [5.125, 12.16, 8.441], [15.286, 9.859, 10.964], [14.473, 8.397, 7.464], [0.929, 0.686, 1.489], [1.691, 6.822, 15.156], [7.091, 7.112, 12.692], [9.0, 9.673, 0.045], [6.824, 3.891, 7.364], [5.264, 5.262, 10.421], [6.297, 7.161, 1.343], [12.479, 12.94, 3.353], [12.708, 8.569, 11.149], [14.286, 8.793, 2.014]], "Te": [[2.626, 8.092, 2.073], [3.386, 7.59, 13.179], [1.676, 14.75, 12.462], [4.741, 9.308, 5.025], [11.304, 13.804, 10.505], [1.084, 11.295, 14.323], [1.29, 7.28, 6.326], [6.279, 4.505, 13.061], [3.35, 2.655, 5.231], [8.976, 9.31, 11.536], [3.125, 13.57, 3.486], [13.565, 1.08, 10.898], [11.466, 6.534, 12.541], [12.368, 8.576, 5.98], [6.738, 14.602, 2.911], [4.517, 13.817, 6.476], [14.937, 8.704, 14.635], [2.728, 4.176, 1.2], [9.461, 0.057, 3.034], [7.967, 15.17, 8.058], [10.653, 0.97, 13.742], [10.864, 11.935, 6.94], [0.568, 10.575, 3.231], [12.315, 4.637, 5.2], [8.511, 5.926, 3.791], [2.386, 10.19, 6.285], [2.314, 11.108, 11.68], [4.803, 6.569, 5.128], [15.113, 4.991, 13.291], [2.366, 1.558, 14.134], [13.825, 14.973, 0.388], [11.165, 5.738, 2.922], [6.58, 1.154, 12.229], [6.372, 12.613, 4.734], [1.432, 1.135, 8.295], [14.671, 6.269, 2.433], [7.989, 5.515, 10.596], [14.089, 11.962, 12.497], [6.679, 9.236, 9.949], [14.069, 11.685, 5.021], [8.924, 12.811, 11.564], [8.548, 6.946, 15.046], [11.908, 10.469, 13.164], [11.941, 0.691, 6.806], [0.582, 14.813, 3.943], [4.889, 13.579, 10.564], [6.82, 10.422, 13.744], [2.901, 14.105, 0.672], [9.659, 1.838, 5.641], [11.068, 6.251, 7.065], [0.075, 4.695, 6.852], [13.109, 6.265, 15.028], [6.255, 6.466, 7.576], [9.685, 2.675, 11.818], [8.498, 2.42, 1.748], [11.786, 9.461, 2.102], [5.343, 12.951, 14.701], [1.092, 7.367, 10.636], [14.784, 10.782, 8.537], [2.459, 3.835, 8.31], [12.05, 4.038, 11.162], [5.478, 4.556, 0.513], [3.58, 1.828, 2.59], [14.983, 3.075, 1.918], [7.463, 11.077, 8.044], [14.005, 6.664, 9.437], [8.682, 8.616, 4.396], [6.349, 2.917, 5.046], [0.377, 2.367, 4.941], [10.094, 12.461, 4.343], [7.426, 9.951, 2.304], [14.399, 14.354, 9.135], [10.873, 2.896, 0.427], [5.391, 2.753, 9.284], [10.743, 8.928, 9.364], [7.145, 15.018, 14.565], [14.17, 2.625, 14.422], [2.158, 3.468, 11.843], [12.585, 11.91, 0.968], [12.839, 0.268, 2.937], [9.362, 3.581, 7.92], [3.642, 10.406, 0.954], [3.503, 10.101, 8.899]]}}, "run_times": ["melt and quench on a learned NEP in LAMMPS, and an anneal on PET-MAD-S 1.6, 6 runs (100 atoms): 801 to 1,432 s each on 4 vCPUs (AMD EPYC).", "r²SCAN+rVV10 relaxation in VASP, 6 runs (100 atoms): 914 to 2,281 s each on 16 vCPUs (AMD EPYC, Intel Xeon).", "r²SCAN response to a field in VASP (100 atoms): 1,595 s on 16 vCPUs (Intel Xeon).", "r²SCAN+rVV10 force constants in VASP (100 atoms): 561 s on 16 vCPUs (Intel Xeon).", "r²SCAN+rVV10 elastic constants in VASP, 6 runs (100 atoms): 786 to 2,176 s each on 16 vCPUs (AMD EPYC, Intel Xeon).", "HSE06 levels in VASP, 4 runs (100 atoms): 183 to 303 s each on 16 vCPUs (AMD EPYC).", "r²SCAN optical spectrum in VASP, 4 runs (100 atoms): 518 to 971 s each on 16 vCPUs (AMD EPYC).", "r²SCAN response to a field in VASP, with no result, 3 runs: 64 to 188 s each on 16 vCPUs (AMD EPYC, Intel Xeon)."]}